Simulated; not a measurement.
{"material": "TaS₂ on 4H-SiC(0001)", "family": "contacts to silicon carbide", "design": {"semiconductor": "4H-SiC", "face": "(0001)", "contact": "TaS2"}, "name": "TaS₂ on 4H-SiC(0001)", "semiconductor": "4H-SiC", "semiconductor_face": "(0001)", "contact": "TaS2", "contact_structure": "relaxed from COD 9007815", "contact_space_group": "P6_3/mmc", "spin": "none, so any magnetic order is left out", "terminating_element": null, "segregated_element": null, "method": "Periodic cells of alternating semiconductor and contact, each with two interfaces and its own orientation of the contact, which takes the strain. The learned potential PET-MAD chose each cell's endings and arrangement. Our DFT code then relaxed all but the semiconductor's middle in r²SCAN (PAW, 480 eV). A barrier joins r²SCAN's Fermi level to the bulk's HSE06 band edges through the electrostatic potential in that middle, with spin–orbit coupling in the valence edge. It is the named face's, and the interface energy is the mean of that face's and the opposite one's. The interface energy is against the bulk semiconductor and the strained contact, whose strain energy is the learned potential's, at the chemical potentials given, which are in the middle of any range that is left free, and against the pure element for any added atoms. That with no reservoir has each cell at the potentials that favour it least, of those that the two crystals allow. A relaxation has settled once its forces are under 0.12 eV/Å and the next step promises under 0.03 eV, or once they are under 0.35 eV/Å and two steps have gained under 0.03 eV.", "check_against_measurements": {"summary": "This method failed its comparison with measurements on such contacts. Against 8 published barriers of cleanly laid or reacted contacts on bare 6H-SiC, it was 0.39 eV off (root mean square), and 0.18 eV too high on average. Seven more, on oxygen-covered 3C-SiC, were 0.71 eV too low. Over all 15, the difference between two contacts was 0.51 eV off, which is worse than the 0.41 eV of predicting none, and had the right sign in only 12 of 23 pairs that differ by 0.2 eV or more. Most compounds, and interface energies, are unchecked. The calculated gaps are 0.11 to 0.14 eV under the measured ones in Hara's thesis (Kyoto University). So these values are this method's, and aren't known to be a real contact's.", "properties": {}}, "notes": ["on this polar face the barrier is rough, as the potential's slope in the semiconductor's middle is followed in a straight line to the face", "every interface is clean and at 0 K; the search lets the outer 3 to 4 Å of each crystal mix, which for a reactive metal can take up most or all of the contact, as that may be only 11 Å thick", "the search is short and can miss the lowest arrangement, and the barriers have no image lowering or band bending", "the k-mesh is shifted to leave out the zone's centre, so states at a band's very edge aren't sampled; a negative barrier means that the Fermi level lies in the band, and its size is rough", "VASP supplied the band edges' small steps from the k-mesh to the true extrema, and the spin–orbit shift", "the search could add or remove outer atoms, so the element that meets the contact needn't be the one that usually ends this face"], "caution": "Some of these results are doubtful; see the notes after them.", "electron_barrier_eV": 0.04, "hole_barrier_eV": 3.1, "hse06_band_gap_eV": 3.14, "interface_energy_J_per_m2": 1.47, "interface_energy_with_no_reservoir_J_per_m2": 3.06, "values_are": "means over the cells", "cells_without_a_result": 0, "barrier_standard_error_eV": 0.19, "barrier_standard_error_is": "from the 0.27 eV by which such a contact's cells usually scatter", "chemical_potentials_against_the_elements_eV": {"Si": -0.36, "C": -0.36, "Ta": -1.79, "S": -0.89}, "cells": [{"contact_face": "(0001)", "contact_strains_percent": [6.5, 6.5], "area_angstrom2": 32.8, "formula": "C36S18Si39Ta6", "electron_barrier_eV": 0.22, "hole_barrier_eV": 2.92, "interface_energy_J_per_m2": 1.23, "rough_electron_barrier_at_the_opposite_face_eV": 1.82, "k_mesh": [6, 6, 1], "largest_force_eV_per_angstrom": 0.055, "relaxation_settled": true, "thickest_mixed_layer_angstrom": 0.8, "contact_atoms": 24, "contact_atoms_over_3.6_angstrom_from_the_semiconductors": 17, "structure_from_the_learned_potential": {"lattice_angstrom": [[6.152, 0.0, 0.0], [-3.076, 5.327, 0.0], [3.086, -0.305, 41.208]], "species": ["S", "S", "S", "S", "S", "Si", "Si", "S", "C", "C", "C", "C", "Si", "Si", "Si", "Si", "C", "C", "C", "C", "Si", "Si", "Si", "Si", "C", "C", "C", "C", "Si", "Si", "Si", "Si", "C", "C", "C", "C", "Si", "Si", "Si", "Si", "C", "C", "C", "C", "Si", "Si", "Si", "Si", "C", "C", "C", "C", "Si", "Si", "Si", "Si", "C", "C", "C", "C", "Si", "Si", "Si", "Si", "C", "C", "C", "C", "Si", "Si", "Si", "Si", "C", "C", "C", "C", "Si", "Si", "Si", "Si", "S", "S", "S", "Si", "S", "S", "S", "Ta", "Ta", "Ta", "S", "S", "S", "S", "S", "S", "Ta", "Ta", "Ta"], "cartesian_positions_angstrom": [[0.488, 4.759, -16.709], [3.559, 2.987, -16.707], [0.485, 1.211, -16.702], [-1.323, 4.313, -13.473], [4.435, 0.988, -13.34], [2.771, 0.323, -12.186], [4.178, 2.762, -12.188], [1.895, 2.454, -12.131], [3.043, 0.012, -10.389], [4.583, 2.681, -10.39], [-3.072, 5.321, -10.36], [1.562, 2.646, -10.359], [1.586, 4.485, -9.829], [-0.018, 1.707, -9.829], [-1.608, 4.476, -9.753], [3.09, 1.764, -9.669], [1.526, 4.431, -7.904], [-0.001, 1.787, -7.904], [-1.534, 4.435, -7.863], [3.081, 1.77, -7.834], [0.001, 3.549, -7.254], [4.631, 0.876, -7.246], [3.07, 3.563, -7.241], [1.523, 0.884, -7.24], [0.001, 3.55, -5.352], [1.535, 0.888, -5.349], [3.073, 3.553, -5.349], [4.618, 0.885, -5.352], [1.536, 4.438, -4.725], [3.076, 1.775, -4.73], [-1.538, 4.438, -4.728], [0.0, 1.777, -4.725], [1.538, 4.44, -2.836], [3.076, 1.776, -2.836], [-1.538, 4.44, -2.836], [0.0, 1.776, -2.836], [0.0, 0.0, -2.205], [-1.538, 2.664, -2.205], [3.076, 0.0, -2.205], [1.538, 2.664, -2.205], [0.0, 0.0, -0.312], [-1.538, 2.664, -0.312], [3.076, 0.0, -0.312], [1.538, 2.664, -0.312], [1.538, 4.44, 0.312], [3.076, 1.776, 0.312], [-1.538, 4.44, 0.312], [0.0, 1.776, 0.312], [1.538, 4.44, 2.199], [3.076, 1.776, 2.199], [-1.538, 4.44, 2.199], [0.0, 1.776, 2.199], [0.0, 3.552, 2.83], [1.538, 0.888, 2.83], [3.076, 3.552, 2.83], [4.614, 0.888, 2.83], [-0.001, 3.557, 4.736], [1.539, 0.89, 4.736], [3.074, 3.548, 4.736], [4.619, 0.889, 4.736], [1.539, 4.441, 5.34], [3.08, 1.771, 5.342], [-1.544, 4.441, 5.341], [0.004, 1.783, 5.341], [0.011, 1.796, 7.255], [3.087, 1.759, 7.257], [-1.558, 4.441, 7.255], [1.538, 4.441, 7.255], [1.566, 2.665, 7.854], [-0.014, 5.305, 7.854], [-0.013, 0.026, 7.853], [-1.537, 2.666, 7.859], [1.616, 2.658, 9.788], [-0.032, 0.075, 9.786], [-0.045, 5.267, 9.789], [-1.539, 2.666, 9.781], [1.54, 4.443, 10.329], [3.133, 1.706, 10.386], [0.034, 1.866, 10.385], [-1.63, 4.43, 10.386], [3.454, 1.073, 12.455], [0.417, 2.47, 12.453], [-2.351, 4.462, 12.451], [-1.542, 2.667, 13.228], [4.601, 2.673, 15.394], [1.525, 4.449, 15.383], [1.526, 0.896, 15.41], [2.468, 2.67, 16.903], [-0.484, 4.52, 16.905], [5.667, 0.83, 16.904], [1.524, 0.896, 18.422], [4.6, 2.674, 18.263], [1.524, 4.448, 18.41], [0.494, 2.678, 21.522], [-2.581, 4.454, 21.521], [3.572, 0.905, 21.524], [2.545, 2.679, 23.01], [-0.528, 4.455, 23.008], [-0.529, 0.902, 23.011]]}, "structure_relaxed_in_r2scan": {"lattice_angstrom": [[6.152, 0.0, 0.0], [-3.076, 5.327, 0.0], [3.081, -0.308, 41.189]], "species": ["S", "S", "S", "S", "S", "Si", "Si", "S", "C", "C", "C", "C", "Si", "Si", "Si", "Si", "C", "C", "C", "C", "Si", "Si", "Si", "Si", "C", "C", "C", "C", "Si", "Si", "Si", "Si", "C", "C", "C", "C", "Si", "Si", "Si", "Si", "C", "C", "C", "C", "Si", "Si", "Si", "Si", "C", "C", "C", "C", "Si", "Si", "Si", "Si", "C", "C", "C", "C", "Si", "Si", "Si", "Si", "C", "C", "C", "C", "Si", "Si", "Si", "Si", "C", "C", "C", "C", "Si", "Si", "Si", "Si", "S", "S", "S", "Si", "S", "S", "S", "Ta", "Ta", "Ta", "S", "S", "S", "S", "S", "S", "Ta", "Ta", "Ta"], "cartesian_positions_angstrom": [[0.493, 4.76, -16.681], [3.56, 2.986, -16.678], [0.492, 1.214, -16.673], [-1.302, 4.301, -13.473], [4.442, 0.985, -13.347], [2.777, 0.326, -12.191], [4.179, 2.757, -12.191], [1.9, 2.452, -12.139], [3.04, 0.011, -10.394], [4.585, 2.687, -10.394], [-3.077, 5.327, -10.37], [1.56, 2.649, -10.357], [1.578, 4.486, -9.829], [-0.022, 1.716, -9.829], [-1.61, 4.48, -9.758], [3.086, 1.768, -9.681], [1.522, 4.431, -7.898], [-0.001, 1.792, -7.898], [-1.534, 4.436, -7.862], [3.082, 1.771, -7.837], [-0.002, 3.552, -7.251], [4.63, 0.877, -7.25], [3.07, 3.564, -7.247], [1.523, 0.886, -7.246], [0.0, 3.551, -5.344], [1.534, 0.889, -5.347], [3.072, 3.553, -5.348], [4.618, 0.885, -5.35], [1.536, 4.438, -4.728], [3.076, 1.775, -4.734], [-1.538, 4.439, -4.731], [-0.0, 1.778, -4.728], [1.538, 4.44, -2.836], [3.076, 1.776, -2.836], [-1.538, 4.44, -2.836], [0.0, 1.776, -2.836], [0.0, 0.0, -2.205], [-1.538, 2.664, -2.205], [3.076, 0.0, -2.205], [1.538, 2.664, -2.205], [0.0, 0.0, -0.312], [-1.538, 2.664, -0.312], [3.076, 0.0, -0.312], [1.538, 2.664, -0.312], [1.538, 4.44, 0.312], [3.076, 1.776, 0.312], [-1.538, 4.44, 0.312], [0.0, 1.776, 0.312], [1.538, 4.44, 2.199], [3.076, 1.776, 2.199], [-1.538, 4.44, 2.199], [0.0, 1.776, 2.199], [0.0, 3.552, 2.83], [1.538, 0.888, 2.83], [3.076, 3.552, 2.83], [4.614, 0.888, 2.83], [-0.002, 3.557, 4.733], [1.538, 0.888, 4.734], [3.072, 3.548, 4.733], [4.618, 0.888, 4.733], [1.538, 4.44, 5.349], [3.08, 1.771, 5.347], [-1.546, 4.439, 5.347], [0.002, 1.783, 5.347], [0.008, 1.795, 7.246], [3.087, 1.76, 7.247], [-1.559, 4.439, 7.246], [1.538, 4.44, 7.252], [1.566, 2.661, 7.869], [-0.018, 5.305, 7.87], [-0.012, 0.028, 7.869], [-1.538, 2.665, 7.863], [1.61, 2.656, 9.78], [-0.03, 0.068, 9.78], [-0.044, 5.27, 9.781], [-1.539, 2.665, 9.773], [1.537, 4.44, 10.395], [3.127, 1.707, 10.391], [0.033, 1.857, 10.389], [-1.625, 4.431, 10.39], [3.454, 1.074, 12.455], [0.419, 2.463, 12.452], [-2.335, 4.468, 12.454], [-1.539, 2.668, 13.23], [4.609, 2.671, 15.387], [1.533, 4.443, 15.36], [1.528, 0.893, 15.387], [2.46, 2.665, 16.885], [-0.468, 4.533, 16.884], [5.678, 0.809, 16.886], [1.527, 0.891, 18.39], [4.607, 2.671, 18.2], [1.532, 4.441, 18.377], [0.493, 2.681, 21.53], [-2.577, 4.453, 21.528], [3.574, 0.909, 21.531], [2.539, 2.673, 23.016], [-0.531, 4.451, 23.015], [-0.533, 0.893, 23.014]]}}, {"contact_face": "(0001)", "contact_strains_percent": [4.5, 4.5], "area_angstrom2": 73.7, "formula": "C72S56Si78Ta21", "electron_barrier_eV": -0.14, "hole_barrier_eV": 3.28, "interface_energy_J_per_m2": 1.72, "rough_electron_barrier_at_the_opposite_face_eV": 2.55, "k_mesh": [4, 4, 1], "largest_force_eV_per_angstrom": 0.112, "relaxation_settled": true, "thickest_mixed_layer_angstrom": 0.2, "contact_atoms": 77, "contact_atoms_over_3.6_angstrom_from_the_semiconductors": 63, "structure_from_the_learned_potential": {"lattice_angstrom": [[9.227, 0.0, 0.0], [-4.614, 7.991, 0.0], [-2.841, 2.362, 45.668]], "species": ["S", "S", "S", "S", "S", "S", "S", "S", "S", "S", "S", "S", "S", "Si", "Si", "Si", "Si", "Si", "S", "Si", "C", "C", "C", "C", "C", "C", "C", "C", "C", "Si", "Si", "Si", "Si", "Si", "Si", "Si", "Si", "Si", "C", "C", "C", "C", "C", "C", "C", "C", "C", "Si", "Si", "Si", "Si", "Si", "Si", "Si", "Si", "Si", "C", "C", "C", "C", "C", "C", "C", "C", "C", "Si", "Si", "Si", "Si", "Si", "Si", "Si", "Si", "Si", "C", "C", "C", "C", "C", "C", "C", "C", "C", "Si", "Si", "Si", "Si", "Si", "Si", "Si", "Si", "Si", "C", "C", "C", "C", "C", "C", "C", "C", "C", "Si", "Si", "Si", "Si", "Si", "Si", "Si", "Si", "Si", "C", "C", "C", "C", "C", "C", "C", "C", "C", "Si", "Si", "Si", "Si", "Si", "Si", "Si", "Si", "Si", "C", "C", "C", "C", "C", "C", "C", "C", "C", "Si", "Si", "Si", "Si", "Si", "Si", "Si", "Si", "Si", "C", "C", "C", "C", "C", "C", "C", "C", "C", "Si", "Si", "Si", "Si", "Si", "Si", "Si", "Si", "Si", "S", "S", "S", "S", "S", "S", "S", "S", "S", "S", "S", "S", "S", "S", "Ta", "Ta", "Ta", "Ta", "Ta", "Ta", "Ta", "S", "S", "S", "S", "S", "S", "S", "S", "S", "S", "S", "S", "S", "S", "Ta", "Ta", "Ta", "Ta", "Ta", "Ta", "Ta", "S", "S", "S", "S", "S", "S", "S", "S", "S", "S", "S", "S", "S", "S", "Ta", "Ta", "Ta", "Ta", "Ta", "Ta", "Ta"], "cartesian_positions_angstrom": [[1.25, 3.886, -14.386], [0.59, 0.456, -14.384], [3.886, 1.596, -14.382], [4.551, 5.019, -14.38], [1.91, 7.305, -14.375], [-1.385, 6.164, -14.377], [7.182, 2.742, -14.374], [2.425, 0.169, -11.09], [7.762, 0.998, -10.912], [3.16, 5.551, -10.896], [4.665, 2.485, -10.765], [1.394, 3.097, -10.722], [-2.853, 5.172, -10.7], [2.87, 1.841, -9.872], [4.558, 4.353, -9.816], [-0.323, 2.369, -9.715], [3.585, 7.266, -9.732], [-3.304, 7.09, -9.682], [0.06, 6.439, -9.62], [-1.098, 4.58, -9.474], [3.035, 1.758, -7.99], [4.601, 4.439, -7.94], [-0.04, 1.829, -7.912], [3.104, 7.13, -7.91], [0.008, 7.02, -7.861], [-3.043, 7.099, -7.841], [6.147, 1.786, -7.783], [1.528, 4.424, -7.692], [-1.546, 4.483, -7.711], [4.645, 0.895, -7.382], [3.031, 3.552, -7.292], [1.577, 6.166, -7.268], [7.636, 0.929, -7.274], [6.142, 3.501, -7.265], [1.506, 0.919, -7.288], [4.609, 6.21, -7.241], [0.039, 3.584, -7.152], [-1.534, 6.232, -7.142], [1.557, 6.234, -5.34], [4.59, 0.864, -5.409], [3.1, 3.529, -5.364], [4.615, 6.205, -5.356], [7.705, 0.884, -5.352], [6.143, 3.565, -5.344], [-1.539, 6.23, -5.29], [1.526, 0.899, -5.382], [-0.01, 3.547, -5.282], [3.078, 7.112, -4.727], [6.139, 1.768, -4.77], [4.615, 4.425, -4.726], [-3.084, 7.114, -4.723], [-0.01, 1.773, -4.717], [-1.552, 4.436, -4.71], [0.016, 7.113, -4.725], [3.084, 1.765, -4.747], [1.554, 4.441, -4.743], [3.076, 7.103, -2.836], [6.152, 1.776, -2.836], [4.614, 4.44, -2.836], [-3.076, 7.103, -2.836], [0.0, 1.776, -2.836], [-1.538, 4.44, -2.836], [0.0, 7.103, -2.836], [3.076, 1.776, -2.836], [1.538, 4.44, -2.836], [0.0, 0.0, -2.205], [7.69, 2.664, -2.205], [6.152, 5.327, -2.205], [-1.538, 7.991, -2.205], [1.538, 2.664, -2.205], [0.0, 5.327, -2.205], [1.538, 7.991, -2.205], [4.614, 2.664, -2.205], [3.076, 5.327, -2.205], [0.0, 0.0, -0.312], [7.69, 2.664, -0.312], [6.152, 5.327, -0.312], [-1.538, 7.991, -0.312], [1.538, 2.664, -0.312], [0.0, 5.327, -0.312], [1.538, 7.991, -0.312], [4.614, 2.664, -0.312], [3.076, 5.327, -0.312], [3.076, 7.103, 0.312], [6.152, 1.776, 0.312], [4.614, 4.44, 0.312], [-3.076, 7.103, 0.312], [0.0, 1.776, 0.312], [-1.538, 4.44, 0.312], [0.0, 7.103, 0.312], [3.076, 1.776, 0.312], [1.538, 4.44, 0.312], [3.076, 7.103, 2.199], [6.152, 1.776, 2.199], [4.614, 4.44, 2.199], [-3.076, 7.103, 2.199], [0.0, 1.776, 2.199], [-1.538, 4.44, 2.199], [0.0, 7.103, 2.199], [3.076, 1.776, 2.199], [1.538, 4.44, 2.199], [1.538, 6.215, 2.83], [4.614, 0.888, 2.83], [3.076, 3.552, 2.83], [4.614, 6.215, 2.83], [7.69, 0.888, 2.83], [6.152, 3.552, 2.83], [-1.538, 6.215, 2.83], [1.538, 0.888, 2.83], [0.0, 3.552, 2.83], [1.531, 6.22, 4.732], [4.617, 0.884, 4.733], [3.076, 3.553, 4.734], [4.618, 6.222, 4.733], [7.69, 0.889, 4.713], [6.159, 3.557, 4.732], [-1.537, 6.217, 4.746], [1.539, 0.881, 4.732], [-0.006, 3.553, 4.733], [3.072, 7.111, 5.33], [6.16, 1.777, 5.33], [4.622, 4.446, 5.337], [-3.072, 7.101, 5.37], [-0.004, 1.77, 5.33], [-1.536, 4.446, 5.37], [-0.004, 7.103, 5.37], [3.077, 1.768, 5.337], [1.53, 4.445, 5.337], [3.065, 7.118, 7.214], [6.17, 1.781, 7.215], [-0.005, 1.761, 7.215], [3.078, 1.766, 7.232], [1.528, 4.446, 7.232], [4.624, 4.448, 7.232], [-3.07, 7.098, 7.299], [-0.008, 7.104, 7.3], [-1.534, 4.449, 7.3], [4.628, 2.66, 7.802], [3.075, 5.345, 7.802], [1.526, 2.656, 7.802], [4.597, 7.983, 7.86], [-1.52, 2.655, 7.861], [6.152, 0.021, 7.86], [3.073, 0.013, 7.925], [0.012, 5.326, 7.926], [6.144, 5.321, 7.925], [4.642, 2.652, 9.669], [3.074, 5.361, 9.669], [1.512, 2.65, 9.669], [4.577, 7.961, 9.762], [6.143, 0.05, 9.762], [-1.491, 2.649, 9.764], [6.126, 5.299, 9.927], [3.063, 0.039, 9.928], [0.039, 5.322, 9.93], [3.075, 1.913, 10.338], [4.498, 4.374, 10.338], [1.656, 4.376, 10.339], [0.035, 1.725, 10.365], [6.181, 1.833, 10.366], [3.014, 7.104, 10.368], [-3.13, 7.117, 10.456], [0.038, 7.148, 10.457], [-1.52, 4.389, 10.458], [3.076, 3.554, 12.009], [0.496, 1.404, 12.481], [6.232, 2.377, 12.483], [2.509, 6.869, 12.484], [-3.456, 7.36, 12.559], [-1.578, 3.985, 12.56], [0.412, 7.308, 12.56], [3.692, 1.655, 15.946], [1.055, 3.943, 15.946], [4.354, 5.083, 15.946], [-1.58, 6.224, 15.955], [1.716, 7.37, 15.96], [0.393, 0.513, 15.96], [6.993, 2.797, 15.96], [-3.554, 6.605, 17.464], [-0.263, 7.748, 17.464], [1.718, 2.042, 17.458], [-0.919, 4.327, 17.464], [7.649, 0.899, 17.471], [5.01, 3.184, 17.458], [2.376, 5.463, 17.458], [4.351, 5.085, 18.963], [-1.579, 6.227, 18.97], [0.401, 0.52, 18.969], [6.986, 2.805, 18.969], [1.715, 7.365, 18.969], [3.693, 1.662, 18.962], [1.059, 3.943, 18.963], [3.694, 6.997, 22.111], [2.376, 0.148, 22.111], [-0.261, 2.431, 22.111], [6.33, 4.714, 22.111], [5.671, 1.289, 22.111], [3.035, 3.572, 22.111], [0.398, 5.855, 22.111], [-3.556, 6.616, 23.62], [-0.26, 7.757, 23.62], [1.717, 2.049, 23.62], [-0.919, 4.332, 23.62], [7.649, 0.908, 23.62], [5.012, 3.191, 23.62], [2.376, 5.474, 23.62], [3.695, 6.997, 25.128], [2.377, 0.147, 25.128], [-0.259, 2.43, 25.128], [6.332, 4.714, 25.128], [5.672, 1.289, 25.128], [3.036, 3.572, 25.128], [0.4, 5.855, 25.128], [4.343, 5.099, 28.279], [-1.589, 6.242, 28.273], [0.388, 0.533, 28.278], [6.978, 2.817, 28.273], [1.706, 7.382, 28.272], [3.684, 1.675, 28.278], [1.046, 3.957, 28.275], [-3.565, 6.623, 29.779], [-0.266, 7.765, 29.778], [1.707, 2.058, 29.78], [-0.931, 4.34, 29.778], [7.636, 0.916, 29.778], [5.004, 3.198, 29.781], [2.365, 5.482, 29.778]]}, "structure_relaxed_in_r2scan": {"lattice_angstrom": [[9.227, 0.0, 0.0], [-4.614, 7.991, 0.0], [-2.834, 2.365, 45.691]], "species": ["S", "S", "S", "S", "S", "S", "S", "S", "S", "S", "S", "S", "S", "Si", "Si", "Si", "Si", "Si", "S", "Si", "C", "C", "C", "C", "C", "C", "C", "C", "C", "Si", "Si", "Si", "Si", "Si", "Si", "Si", "Si", "Si", "C", "C", "C", "C", "C", "C", "C", "C", "C", "Si", "Si", "Si", "Si", "Si", "Si", "Si", "Si", "Si", "C", "C", "C", "C", "C", "C", "C", "C", "C", "Si", "Si", "Si", "Si", "Si", "Si", "Si", "Si", "Si", "C", "C", "C", "C", "C", "C", "C", "C", "C", "Si", "Si", "Si", "Si", "Si", "Si", "Si", "Si", "Si", "C", "C", "C", "C", "C", "C", "C", "C", "C", "Si", "Si", "Si", "Si", "Si", "Si", "Si", "Si", "Si", "C", "C", "C", "C", "C", "C", "C", "C", "C", "Si", "Si", "Si", "Si", "Si", "Si", "Si", "Si", "Si", "C", "C", "C", "C", "C", "C", "C", "C", "C", "Si", "Si", "Si", "Si", "Si", "Si", "Si", "Si", "Si", "C", "C", "C", "C", "C", "C", "C", "C", "C", "Si", "Si", "Si", "Si", "Si", "Si", "Si", "Si", "Si", "S", "S", "S", "S", "S", "S", "S", "S", "S", "S", "S", "S", "S", "S", "Ta", "Ta", "Ta", "Ta", "Ta", "Ta", "Ta", "S", "S", "S", "S", "S", "S", "S", "S", "S", "S", "S", "S", "S", "S", "Ta", "Ta", "Ta", "Ta", "Ta", "Ta", "Ta", "S", "S", "S", "S", "S", "S", "S", "S", "S", "S", "S", "S", "S", "S", "Ta", "Ta", "Ta", "Ta", "Ta", "Ta", "Ta"], "cartesian_positions_angstrom": [[1.252, 3.882, -14.376], [0.59, 0.451, -14.373], [3.883, 1.591, -14.375], [4.552, 5.012, -14.374], [1.91, 7.298, -14.368], [-1.384, 6.158, -14.372], [7.181, 2.737, -14.367], [2.439, 0.169, -11.067], [7.729, 0.974, -10.885], [3.171, 5.537, -10.915], [4.672, 2.48, -10.767], [1.384, 3.093, -10.694], [-2.84, 5.18, -10.712], [2.883, 1.848, -9.861], [4.571, 4.349, -9.821], [-0.34, 2.349, -9.713], [3.582, 7.242, -9.73], [-3.315, 7.093, -9.679], [0.074, 6.442, -9.622], [-1.1, 4.582, -9.48], [3.038, 1.761, -7.987], [4.609, 4.441, -7.95], [-0.045, 1.832, -7.909], [3.102, 7.134, -7.909], [0.009, 7.02, -7.86], [-3.046, 7.102, -7.846], [6.148, 1.787, -7.794], [1.528, 4.432, -7.694], [-1.541, 4.481, -7.722], [4.642, 0.891, -7.381], [3.047, 3.549, -7.3], [1.577, 6.189, -7.264], [7.639, 0.926, -7.269], [6.146, 3.507, -7.268], [1.506, 0.919, -7.294], [4.609, 6.214, -7.242], [0.027, 3.583, -7.15], [-1.537, 6.235, -7.153], [1.556, 6.231, -5.339], [4.589, 0.864, -5.406], [3.101, 3.529, -5.368], [4.617, 6.202, -5.351], [7.704, 0.882, -5.346], [6.145, 3.563, -5.344], [-1.537, 6.23, -5.293], [1.526, 0.896, -5.382], [-0.008, 3.544, -5.28], [3.078, 7.109, -4.732], [6.139, 1.766, -4.776], [4.619, 4.424, -4.732], [-3.08, 7.112, -4.73], [-0.009, 1.769, -4.722], [-1.55, 4.439, -4.717], [0.013, 7.113, -4.733], [3.083, 1.763, -4.754], [1.556, 4.442, -4.749], [3.076, 7.103, -2.836], [6.152, 1.776, -2.836], [4.614, 4.44, -2.836], [-3.076, 7.103, -2.836], [0.0, 1.776, -2.836], [-1.538, 4.44, -2.836], [0.0, 7.103, -2.836], [3.076, 1.776, -2.836], [1.538, 4.44, -2.836], [0.0, 0.0, -2.205], [7.69, 2.664, -2.205], [6.152, 5.327, -2.205], [-1.538, 7.991, -2.205], [1.538, 2.664, -2.205], [0.0, 5.327, -2.205], [1.538, 7.991, -2.205], [4.614, 2.664, -2.205], [3.076, 5.327, -2.205], [0.0, 0.0, -0.312], [7.69, 2.664, -0.312], [6.152, 5.327, -0.312], [-1.538, 7.991, -0.312], [1.538, 2.664, -0.312], [0.0, 5.327, -0.312], [1.538, 7.991, -0.312], [4.614, 2.664, -0.312], [3.076, 5.327, -0.312], [3.076, 7.103, 0.312], [6.152, 1.776, 0.312], [4.614, 4.44, 0.312], [-3.076, 7.103, 0.312], [0.0, 1.776, 0.312], [-1.538, 4.44, 0.312], [0.0, 7.103, 0.312], [3.076, 1.776, 0.312], [1.538, 4.44, 0.312], [3.076, 7.103, 2.199], [6.152, 1.776, 2.199], [4.614, 4.44, 2.199], [-3.076, 7.103, 2.199], [0.0, 1.776, 2.199], [-1.538, 4.44, 2.199], [0.0, 7.103, 2.199], [3.076, 1.776, 2.199], [1.538, 4.44, 2.199], [1.538, 6.215, 2.83], [4.614, 0.888, 2.83], [3.076, 3.552, 2.83], [4.614, 6.215, 2.83], [7.69, 0.888, 2.83], [6.152, 3.552, 2.83], [-1.538, 6.215, 2.83], [1.538, 0.888, 2.83], [0.0, 3.552, 2.83], [1.533, 6.218, 4.737], [4.617, 0.884, 4.74], [3.076, 3.552, 4.742], [4.617, 6.22, 4.74], [7.69, 0.888, 4.717], [6.157, 3.555, 4.737], [-1.537, 6.215, 4.751], [1.539, 0.882, 4.737], [-0.004, 3.552, 4.74], [3.073, 7.111, 5.33], [6.161, 1.776, 5.33], [4.622, 4.445, 5.34], [-3.071, 7.101, 5.368], [-0.005, 1.769, 5.331], [-1.537, 4.445, 5.368], [-0.004, 7.101, 5.369], [3.077, 1.767, 5.341], [1.53, 4.444, 5.34], [3.066, 7.116, 7.216], [6.167, 1.78, 7.215], [-0.004, 1.762, 7.216], [3.078, 1.768, 7.238], [1.53, 4.444, 7.238], [4.621, 4.446, 7.237], [-3.071, 7.097, 7.302], [-0.007, 7.104, 7.303], [-1.534, 4.447, 7.302], [4.627, 2.658, 7.814], [3.075, 5.343, 7.814], [1.526, 2.657, 7.814], [4.596, 7.984, 7.864], [-1.521, 2.653, 7.865], [6.154, 0.022, 7.864], [3.072, 0.016, 7.93], [0.015, 5.324, 7.93], [6.141, 5.318, 7.93], [4.64, 2.65, 9.677], [3.075, 5.36, 9.677], [1.512, 2.649, 9.678], [4.575, 7.959, 9.757], [6.142, 0.051, 9.757], [-1.489, 2.648, 9.757], [6.125, 5.302, 9.93], [3.065, 0.038, 9.929], [0.037, 5.32, 9.93], [3.074, 1.907, 10.356], [4.502, 4.374, 10.355], [1.652, 4.378, 10.356], [0.038, 1.719, 10.376], [6.183, 1.839, 10.374], [3.007, 7.101, 10.376], [-3.132, 7.122, 10.467], [0.042, 7.146, 10.468], [-1.524, 4.384, 10.466], [3.077, 3.554, 12.03], [0.489, 1.402, 12.502], [6.234, 2.391, 12.5], [2.502, 6.872, 12.501], [-3.501, 7.358, 12.57], [-1.542, 3.943, 12.569], [0.428, 7.351, 12.571], [3.698, 1.656, 15.91], [1.056, 3.943, 15.908], [4.358, 5.088, 15.909], [-1.577, 6.226, 15.918], [1.718, 7.371, 15.925], [0.401, 0.514, 15.925], [6.996, 2.803, 15.926], [-3.561, 6.6, 17.436], [-0.272, 7.743, 17.435], [1.714, 2.044, 17.428], [-0.923, 4.327, 17.436], [7.641, 0.898, 17.44], [4.997, 3.183, 17.428], [2.367, 5.454, 17.428], [4.357, 5.085, 18.926], [-1.574, 6.228, 18.934], [0.407, 0.521, 18.927], [6.992, 2.804, 18.927], [1.724, 7.366, 18.927], [3.7, 1.661, 18.924], [1.064, 3.943, 18.927], [3.69, 6.997, 22.115], [2.372, 0.148, 22.114], [-0.265, 2.431, 22.114], [6.326, 4.714, 22.114], [5.667, 1.289, 22.114], [3.031, 3.572, 22.114], [0.394, 5.855, 22.114], [-3.546, 6.619, 23.62], [-0.251, 7.76, 23.62], [1.726, 2.053, 23.62], [-0.91, 4.336, 23.62], [7.658, 0.911, 23.62], [5.022, 3.194, 23.62], [2.386, 5.477, 23.62], [3.69, 6.997, 25.126], [2.372, 0.148, 25.126], [-0.265, 2.431, 25.126], [6.326, 4.714, 25.126], [5.667, 1.29, 25.126], [3.031, 3.573, 25.126], [0.394, 5.856, 25.126], [4.35, 5.098, 28.31], [-1.58, 6.245, 28.305], [0.397, 0.534, 28.312], [6.985, 2.816, 28.305], [1.716, 7.382, 28.304], [3.692, 1.675, 28.31], [1.053, 3.957, 28.306], [-3.572, 6.613, 29.806], [-0.273, 7.761, 29.806], [1.702, 2.056, 29.808], [-0.942, 4.336, 29.806], [7.627, 0.912, 29.807], [4.996, 3.194, 29.811], [2.358, 5.475, 29.806]]}}], "notes_on_the_results": {"notes": ["at electron barriers under 0.06 eV the Fermi level is inside r²SCAN's own conduction band, whose electrons may hold the barrier up", "the search could add or remove atoms at the chemical potentials given, as if from a reservoir, and the interface energy includes what that gained; had the two crystals been their only source, with pure elements left over, the same cells would give 3.06 J/m², or less if those elements reacted in turn"]}, "run_times": ["structure search with the learned potential PET-MAD, 2 runs (99 to 227 atoms): 574 to 943 s each on 16 vCPUs (AMD EPYC, Intel Xeon).", "r²SCAN relaxation in our DFT code, 2 runs (99 to 227 atoms): 211 to 259 s each on 16 vCPUs (AMD EPYC).", "r²SCAN single point in our DFT code (99 atoms): 232 s on 16 vCPUs (AMD EPYC).", "r²SCAN single point in our DFT code (227 atoms): 290 s on 16 vCPUs (AMD EPYC)."]}